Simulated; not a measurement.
{"series": "Core levels after a step on α-cristobalite SiO₂(101) with 4.9 single silanols per nm²: first HfL₄ binds at O–H and loses L as HL; and in this step the grafted group's L gives a hydrogen to the central atom and leaves", "what_changes": "the ligand L", "about": "These values are gathered from the members' own records, and the series may have further members that aren't given here. A pair of members is compared in the methods that have both. The methods disagree on it if two put it in opposite orders, each by more than any stated margin, and it's otherwise too close to tell if one is within that margin. Signs are counted likewise. A percentage is null where the mean size is within the margin. Agreement between methods doesn't show that they're right.", "quantities": [{"quantity": "Hf 4f7/2 binding energy from the clean face's vacuum level, in eV", "methods_and_checks": ["Plane-wave PAW DFT in VASP 6.6.1, as the difference of total energies with and without a core hole, corrected on a surface for the hole's periodic images. Each functional takes the same structure, which r²SCAN+rVV10 in our DFT code relaxed, mostly from a learned potential's proposal. Each element's binding energies are tied to one measured line, so the functionals' agreement on their size shows little, and it's their changes between members that test them. The runs have a frozen core, and on our test molecules r²SCAN's 2p shifts of Al, Si, P and S were on average 6 to 7% larger than all-electron PySCF's, by up to 0.6 eV, and some metals' were off by as large a share or more. A small shift whose initial- and final-state parts nearly cancel can be off by a larger one. A member with unlike atoms of an element gives the sort that its note names. Unless the quantity names an element, that atom can be of another element from one member to the next, as the one that binds comes first. Outside metals each face has its own zero, its vacuum level, so a change of binding energy between faces includes that of their potentials, and spectra wouldn't show it as it stands. Members can differ in their site and coverage, and their own records have the known errors."], "members": [{"member": "NEt₂", "note": "4f7/2 of Hf in C8H21HfN2, bonded to H and 2 N, and to 2 O of the surface; its own record has a doubt; its sort is unchecked against measurements", "r²SCAN": 20.87, "HSE06": 20.85, "PBEsol": 20.58}, {"member": "OEt", "note": "4f7/2 of Hf in C4H11HfO2, bonded to H and 2 O, and to 2 O of the surface; its sort is unchecked against measurements", "r²SCAN": 21.86, "HSE06": 21.84, "PBEsol": 21.53}, {"member": "OMe", "note": "4f7/2 of Hf in C2H7HfO2, bonded to H and 2 O, and to 2 O of the surface; its sort is unchecked against measurements", "r²SCAN": 22.3, "HSE06": 22.3, "PBEsol": 21.98}], "agreement": {"margin": 0.1, "all methods": {"on_each_member's_sign": {"agree": 3, "disagree": 0}, "on_each_pair's_order": {"agree": 3, "disagree": 0}}, "HSE06 against r²SCAN": {"on_each_member's_sign": {"agree": 3, "disagree": 0}, "on_each_pair's_order": {"agree": 3, "disagree": 0}, "mean_difference": -0.0133, "mean_absolute_difference_as_percent_of_the_mean_size": 0.1, "mean_absolute_difference_in_changes_between_members_as_percent_of_their_mean_size": 1.4}, "PBEsol against r²SCAN": {"on_each_member's_sign": {"agree": 3, "disagree": 0}, "on_each_pair's_order": {"agree": 3, "disagree": 0}, "mean_difference": -0.313, "mean_absolute_difference_as_percent_of_the_mean_size": 1.4, "mean_absolute_difference_in_changes_between_members_as_percent_of_their_mean_size": 2.8}}}, {"quantity": "C 1s binding energy from the clean face's vacuum level, in eV", "methods_and_checks": ["Plane-wave PAW DFT in VASP 6.6.1, as the difference of total energies with and without a core hole, corrected on a surface for the hole's periodic images. Each functional takes the same structure, which r²SCAN+rVV10 in our DFT code relaxed, mostly from a learned potential's proposal. Each element's binding energies are tied to one measured line, so the functionals' agreement on their size shows little, and it's their changes between members that test them. The runs have a frozen core, and on our test molecules r²SCAN's 2p shifts of Al, Si, P and S were on average 6 to 7% larger than all-electron PySCF's, by up to 0.6 eV, and some metals' were off by as large a share or more. A small shift whose initial- and final-state parts nearly cancel can be off by a larger one. A member with unlike atoms of an element gives the sort that its note names. Unless the quantity names an element, that atom can be of another element from one member to the next, as the one that binds comes first. Outside metals each face has its own zero, its vacuum level, so a change of binding energy between faces includes that of their potentials, and spectra wouldn't show it as it stands. Members can differ in their site and coverage, and their own records have the known errors."], "members": [{"member": "NEt₂", "note": "1s of C in C8H21HfN2, bonded to 2 H, N and C; the mean of 3 at 290.56 and 1 at 291.21 in r²SCAN; its own record has a doubt; its sort is unchecked against measurements", "r²SCAN": 290.72, "HSE06": 290.75, "PBEsol": 290.73}, {"member": "OEt", "note": "1s of C in C4H11HfO2, bonded to 2 H, O and C; its sort is unchecked against measurements", "r²SCAN": 291.89, "HSE06": 291.93, "PBEsol": 291.9}, {"member": "OMe", "note": "1s of C in C2H7HfO2, bonded to 3 H and O; its sort is unchecked against measurements", "r²SCAN": 291.81, "HSE06": 291.84, "PBEsol": 291.74}], "agreement": {"margin": 0.1, "all methods": {"on_each_member's_sign": {"agree": 3, "disagree": 0}, "on_each_pair's_order": {"agree": 2, "disagree": 0, "too_close_to_tell": 1}}, "HSE06 against r²SCAN": {"on_each_member's_sign": {"agree": 3, "disagree": 0}, "on_each_pair's_order": {"agree": 2, "disagree": 0, "too_close_to_tell": 1}, "mean_difference": 0.0333, "mean_absolute_difference_as_percent_of_the_mean_size": 0.0, "mean_absolute_difference_in_changes_between_members_as_percent_of_their_mean_size": 0.9}, "PBEsol against r²SCAN": {"on_each_member's_sign": {"agree": 3, "disagree": 0}, "on_each_pair's_order": {"agree": 2, "disagree": 0, "too_close_to_tell": 1}, "mean_difference": -0.0167, "mean_absolute_difference_as_percent_of_the_mean_size": 0.0, "mean_absolute_difference_in_changes_between_members_as_percent_of_their_mean_size": 6.8}}}, {"quantity": "shift from the substrate's own line, of a surface atom that the species has changed, in eV", "methods_and_checks": ["Plane-wave PAW DFT in VASP 6.6.1, as the difference of total energies with and without a core hole, corrected on a surface for the hole's periodic images. Each functional takes the same structure, which r²SCAN+rVV10 in our DFT code relaxed, mostly from a learned potential's proposal. Each element's binding energies are tied to one measured line, so the functionals' agreement on their size shows little, and it's their changes between members that test them. The runs have a frozen core, and on our test molecules r²SCAN's 2p shifts of Al, Si, P and S were on average 6 to 7% larger than all-electron PySCF's, by up to 0.6 eV, and some metals' were off by as large a share or more. A small shift whose initial- and final-state parts nearly cancel can be off by a larger one. A member with unlike atoms of an element gives the sort that its note names. Unless the quantity names an element, that atom can be of another element from one member to the next, as the one that binds comes first. Outside metals each face has its own zero, its vacuum level, so a change of binding energy between faces includes that of their potentials, and spectra wouldn't show it as it stands. Members can differ in their site and coverage, and their own records have the known errors."], "members": [{"member": "NEt₂", "note": "1s of surface O bonded to Si, and to Hf of the species; its own record has a doubt; its sort is unchecked against measurements", "r²SCAN": -1.49, "HSE06": -1.49, "PBEsol": -1.42}, {"member": "OEt", "note": "1s of surface O bonded to Si, and to Hf of the species; its sort is unchecked against measurements", "r²SCAN": -1.23, "HSE06": -1.23, "PBEsol": -1.17}, {"member": "OMe", "note": "1s of surface O bonded to Si, and to Hf of the species; its sort is unchecked against measurements", "r²SCAN": -0.81, "HSE06": -0.81, "PBEsol": -0.75}], "agreement": {"margin": 0.1, "all methods": {"on_each_member's_sign": {"agree": 3, "disagree": 0}, "on_each_pair's_order": {"agree": 3, "disagree": 0}}, "HSE06 against r²SCAN": {"on_each_member's_sign": {"agree": 3, "disagree": 0}, "on_each_pair's_order": {"agree": 3, "disagree": 0}, "mean_difference": 0.0, "mean_absolute_difference_as_percent_of_the_mean_size": 0.0, "mean_absolute_difference_in_changes_between_members_as_percent_of_their_mean_size": 0.0}, "PBEsol against r²SCAN": {"on_each_member's_sign": {"agree": 3, "disagree": 0}, "on_each_pair's_order": {"agree": 3, "disagree": 0}, "mean_difference": 0.0633, "mean_absolute_difference_as_percent_of_the_mean_size": 5.4, "mean_absolute_difference_in_changes_between_members_as_percent_of_their_mean_size": 1.5}}}, {"quantity": "O 1s binding energy from the clean face's vacuum level, in eV", "methods_and_checks": ["Plane-wave PAW DFT in VASP 6.6.1, as the difference of total energies with and without a core hole, corrected on a surface for the hole's periodic images. Each functional takes the same structure, which r²SCAN+rVV10 in our DFT code relaxed, mostly from a learned potential's proposal. Each element's binding energies are tied to one measured line, so the functionals' agreement on their size shows little, and it's their changes between members that test them. The runs have a frozen core, and on our test molecules r²SCAN's 2p shifts of Al, Si, P and S were on average 6 to 7% larger than all-electron PySCF's, by up to 0.6 eV, and some metals' were off by as large a share or more. A small shift whose initial- and final-state parts nearly cancel can be off by a larger one. A member with unlike atoms of an element gives the sort that its note names. Unless the quantity names an element, that atom can be of another element from one member to the next, as the one that binds comes first. Outside metals each face has its own zero, its vacuum level, so a change of binding energy between faces includes that of their potentials, and spectra wouldn't show it as it stands. Members can differ in their site and coverage, and their own records have the known errors."], "members": [{"member": "OEt", "note": "1s of O in C4H11HfO2, bonded to C and Hf; its sort is unchecked against measurements", "r²SCAN": 536.83, "HSE06": 536.8, "PBEsol": 536.97}, {"member": "OMe", "note": "1s of O in C2H7HfO2, bonded to C and Hf; its sort is unchecked against measurements", "r²SCAN": 537.13, "HSE06": 537.11, "PBEsol": 537.26}], "agreement": {"margin": 0.1, "all methods": {"on_each_member's_sign": {"agree": 2, "disagree": 0}, "on_each_pair's_order": {"agree": 1, "disagree": 0}}, "HSE06 against r²SCAN": {"on_each_member's_sign": {"agree": 2, "disagree": 0}, "on_each_pair's_order": {"agree": 1, "disagree": 0}, "mean_difference": -0.025, "mean_absolute_difference_as_percent_of_the_mean_size": 0.0, "mean_absolute_difference_in_changes_between_members_as_percent_of_their_mean_size": 3.3}, "PBEsol against r²SCAN": {"on_each_member's_sign": {"agree": 2, "disagree": 0}, "on_each_pair's_order": {"agree": 1, "disagree": 0}, "mean_difference": 0.135, "mean_absolute_difference_as_percent_of_the_mean_size": 0.0, "mean_absolute_difference_in_changes_between_members_as_percent_of_their_mean_size": 3.3}}}]}